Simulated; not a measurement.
{"material": "amorphous SiO₂/largely crystalline HfO₂ with an oxide layer of 75% Al and 25% Eu", "family": "dipole layers between amorphous silica and largely crystalline hafnia", "design": {"dopant": "Eu", "codopant": "Al", "share": 75}, "added_cations_1e14_per_cm2": {"Al": 5.44, "Eu": 1.81}, "method": "Learned potentials made this structure. NEP89 quenched the two films, and PET-MAD relaxed them, and then, with every mass set to 25 u, melted the middle of the stack at 5000 K, held it at 3200 K for 4.5 ps, cooled it to 1400 K in 9 ps and then to 100 K, and relaxed it. r²SCAN in VASP at 420 eV (PAW, Γ point, dipole correction) then relaxed it for up to 12 steps, towards 0.12 eV/Å. Atoms tagged 0 stayed where the potentials put them, and those tagged 2 moved as one body. A threshold shift is the vacuum step of a blank, which is the same stack with a layer of HfO₂, less this stack's. The learned potential is poor for open 4f shells, so it melted Y in place of Eu, and only the DFT relaxation tells the two apart. There Eu is trivalent, with its 4f electrons held in the core, so their levels are left out of the gap. Our DFT code has no PAW file of Eu, Gd or Yb with 4f in the core, so VASP calculated these cells. The undoped ones are our DFT code's.", "check_against_measurements": "This method missed its check: for six elements, differences between mean shifts were 0.32 V off, where 0.25 was allowed and predicting no change gives 0.44. That supports a large change's direction, and not its size. The other quantities are unchecked. Measured with Al alone, in other stacks: +40 mV for each 10¹⁴/cm² (Suarez-Segovia et al., IEEE Electron Device Letters), and +0.12 V for 0.56 nm of its oxide (Zheng et al., IEEE Transactions on Electron Devices, 2022). No measured shift was compared for Eu.", "limits": "There is no silicon channel, gate metal or fixed charge, and the layer was put at the interface by hand. The potentials have no explicit long-range electrostatics. PET-MAD's energies favour large dipoles more than r²SCAN's do, so it probably exaggerates differences between layers. The slab's free faces can set its gap. The melt's height is fixed by an assumed volume for each oxide, which the added thickness mostly repeats.", "note": "This is one small glass. Its step scatters from glass to glass by 0.6 to 1.2 V, depending on the layer, so only the mean of many is a prediction. A state's shares are of its weight inside VASP's PAW spheres, and another division would give other shares.", "zero_of_the_shifts": "The blank only adds HfO₂ to HfO₂, which should shift nothing, yet its vacuum step lies 0.26 ± 0.05 V from that of the stack with no layer, for an unknown cause. So the zero of these shifts is unsure by about that much, and those from the blank were mostly more negative than the measured ones.", "threshold_shift_of_all_cells_V": {"mean": 0.061, "standard_error": 0.088, "cells": 125, "mean_from_the_stack_with_no_layer": 0.329}, "r2SCAN": {"vacuum_step_hafnia_less_silica_eV": -2.392, "slab_gap_eV": 3.227, "highest_filled_state_shares": {"O": 0.98, "Si": 0.0, "Hf": 0.01, "Al": 0.01, "Eu": 0.0}, "lowest_empty_state_shares": {"O": 0.18, "Si": 0.0, "Hf": 0.82, "Al": 0.0, "Eu": 0.01}, "threshold_shift_V": 1.426, "largest_force_left_eV_per_angstrom": 0.143, "dopants": {"Al": {"effective_coordination_number": 3.86, "oxygen_bond_angstrom": 1.781, "share_of_its_oxygens_on_Si": 0.5, "share_of_its_oxygens_on_Hf": 0.56}, "Eu": {"effective_coordination_number": 5.42, "oxygen_bond_angstrom": 2.341, "share_of_its_oxygens_on_Si": 0.27, "share_of_its_oxygens_on_Hf": 0.82}}, "Si_O_Si_bridges": 39, "oxygens_on_one_Si": 18, "O_O_bonds": 0}, "HSE06_on_that_structure": {"slab_gap_eV": 4.43}, "structure_from_the_learned_potentials": {"cell_angstrom": [10.5, 10.5, 29.0], "elements": "O Si Si Si O O O Si O O O O O O O Si O O Si Si O O Si O O Si O O Si O Si O Si O Si O O O Si O O O O O Si Si O O O Si O O O O Si O O Si O O O O O Si O Si O Si Si Si O O O O Hf O O O Hf Hf O Hf O Hf Hf O O Hf O O O O Hf O O O O Hf Hf O O O Hf O O Hf O O O O Hf O Hf Hf O O Hf Hf Hf O O O O O O O O O Hf O O Hf Hf Hf Hf O O O O Hf O O O O O Al Eu O Al Al Al O O O O O Al Al O O O Eu O O", "tags": "00010101100101010011101101110001011110000001000010010101011110101100010112121211111222221212111212222222112122211212121121221211112122121122211111111111111111111111", "positions_angstrom": [[7.743, 0.365, 5.747], [9.655, 6.299, 8.366], [7.18, 1.645, 6.622], [8.919, 8.818, 10.163], [1.966, 5.513, 5.949], [2.554, 3.797, 9.861], [10.245, 7.582, 7.581], [2.879, 9.405, 10.434], [0.535, 0.525, 11.473], [6.762, 8.245, 5.553], [7.498, 1.3, 8.2], [9.796, 10.011, 9.434], [8.402, 5.485, 7.715], [8.089, 3.606, 11.954], [0.429, 5.288, 8.287], [10.478, 1.226, 16.496], [3.124, 0.401, 6.974], [3.268, 7.054, 7.711], [5.35, 9.271, 14.376], [1.81, 4.605, 11.057], [7.423, 9.608, 10.155], [9.973, 4.476, 5.996], [3.897, 6.736, 11.067], [3.988, 8.273, 10.573], [5.882, 6.712, 7.54], [6.816, 4.924, 17.043], [9.522, 8.823, 11.688], [5.485, 1.955, 12.36], [1.796, 0.036, 7.843], [5.55, 1.588, 6.423], [4.544, 6.226, 8.298], [1.726, 8.852, 11.446], [3.195, 3.532, 8.39], [9.068, 7.243, 9.641], [9.609, 3.332, 11.497], [3.109, 1.169, 13.354], [10.324, 2.835, 12.901], [1.057, 1.199, 8.738], [6.973, 10.341, 8.749], [4.412, 6.795, 5.413], [4.245, 4.676, 7.916], [9.366, 8.758, 5.561], [4.045, 2.17, 8.499], [2.375, 6.122, 10.99], [7.913, 9.271, 6.142], [8.308, 4.665, 6.318], [7.144, 5.593, 5.514], [2.264, 9.379, 8.889], [2.282, 3.929, 12.47], [2.872, 6.86, 6.134], [5.365, 10.351, 8.391], [4.795, 6.09, 9.877], [7.734, 9.245, 7.79], [3.611, 0.299, 10.95], [6.051, 6.814, 5.928], [9.631, 2.227, 10.272], [7.751, 3.126, 6.292], [0.437, 9.519, 12.154], [0.56, 9.462, 13.754], [4.012, 9.377, 15.356], [9.051, 8.506, 15.867], [1.903, 3.441, 7.378], [7.501, 3.512, 16.966], [0.908, 4.65, 6.855], [0.16, 4.514, 11.004], [4.361, 0.798, 12.337], [0.64, 10.018, 6.872], [0.274, 8.526, 6.381], [4.538, 0.976, 7.541], [10.497, 0.894, 9.958], [1.712, 7.989, 5.743], [0.28, 1.777, 14.988], [6.681, 9.94, 15.114], [2.174, 5.767, 21.765], [10.29, 2.307, 19.473], [10.147, 2.272, 21.559], [6.04, 0.527, 19.918], [2.175, 9.268, 21.768], [3.781, 2.817, 19.923], [5.148, 5.741, 19.323], [5.393, 8.139, 17.31], [9.005, 5.639, 19.527], [10.343, 5.79, 18.04], [3.641, 9.266, 23.166], [6.305, 0.523, 22.064], [7.42, 2.274, 21.766], [4.892, 5.772, 21.582], [6.305, 7.521, 22.064], [5.819, 7.526, 20.006], [4.936, 0.52, 23.538], [3.38, 4.683, 19.71], [7.751, 4.023, 23.583], [8.8, 9.358, 19.581], [5.716, 3.731, 19.871], [8.801, 0.933, 19.478], [7.418, 9.273, 21.769], [1.142, 0.616, 19.901], [3.64, 2.266, 23.166], [8.897, 2.271, 23.147], [10.19, 7.522, 23.513], [7.749, 0.524, 23.581], [10.146, 5.771, 21.559], [3.639, 5.766, 23.164], [4.892, 9.272, 21.583], [8.615, 7.454, 20.094], [1.81, 5.766, 18.948], [2.492, 7.516, 23.582], [8.874, 0.908, 16.479], [2.493, 4.016, 23.582], [4.936, 7.518, 23.539], [1.061, 0.517, 22.047], [2.065, 5.033, 17.033], [1.613, 9.37, 18.807], [1.06, 4.016, 22.044], [10.049, 4.261, 15.329], [2.492, 0.516, 23.587], [0.438, 8.672, 15.579], [8.897, 5.77, 23.146], [1.878, 2.599, 13.808], [8.722, 3.628, 19.586], [10.191, 4.018, 23.515], [7.334, 9.212, 18.203], [10.188, 0.521, 23.514], [4.936, 4.02, 23.54], [3.608, 2.258, 18.169], [4.893, 2.273, 21.583], [1.918, 8.221, 17.094], [3.606, 6.74, 18.415], [3.691, 7.593, 16.489], [1.406, 7.569, 19.869], [2.175, 2.265, 21.768], [7.222, 8.144, 16.295], [1.06, 7.518, 22.044], [8.896, 9.271, 23.146], [5.419, 9.286, 19.115], [7.419, 5.772, 21.767], [0.295, 2.355, 17.589], [5.944, 1.287, 16.804], [7.75, 7.521, 23.581], [6.305, 4.022, 22.065], [10.146, 9.271, 21.559], [0.75, 6.796, 15.316], [0.974, 4.034, 19.932], [3.622, 9.913, 18.413], [10.216, 9.123, 18.355], [7.302, 1.107, 15.667], [3.798, 0.958, 16.529], [3.098, 3.008, 15.414], [9.427, 2.928, 14.45], [3.598, 4.48, 16.262], [5.228, 6.007, 13.955], [5.138, 4.765, 17.278], [3.95, 5.957, 15.284], [5.993, 4.48, 13.839], [7.231, 6.144, 16.086], [1.111, 0.044, 16.681], [6.702, 3.129, 13.007], [0.388, 5.398, 16.274], [4.519, 6.53, 12.496], [7.14, 5.63, 18.559], [5.052, 9.932, 12.967], [7.11, 2.172, 18.691], [7.749, 2.234, 14.323], [5.839, 7.71, 14.534]]}, "structure_after_r2SCAN": {"cell_angstrom": [10.5, 10.5, 29.0], "elements": "O Si Si Si O O O Si O O O O O O O Si O O Si Si O O Si O O Si O O Si O Si O Si O Si O O O Si O O O O O Si Si O O O Si O O O O Si O O Si O O O O O Si O Si O Si Si Si O O O O Hf O O O Hf Hf O Hf O Hf Hf O O Hf O O O O Hf O O O O Hf Hf O O O Hf O O Hf O O O O Hf O Hf Hf O O Hf Hf Hf O O O O O O O O O Hf O O Hf Hf Hf Hf O O O O Hf O O O O O Al Eu O Al Al Al O O O O O Al Al O O O Eu O O", "tags": "00010101100101010011101101110001011110000001000010010101011110101100010112121211111222221212111212222222112122211212121121221211112122121122211111111111111111111111", "positions_angstrom": [[7.743, 0.365, 5.747], [9.655, 6.299, 8.366], [7.18, 1.645, 6.622], [8.901, 8.806, 10.151], [1.966, 5.513, 5.949], [2.529, 3.787, 9.843], [10.245, 7.582, 7.581], [2.841, 9.39, 10.419], [0.488, 0.549, 11.482], [6.762, 8.245, 5.553], [7.498, 1.3, 8.2], [9.801, 9.99, 9.432], [8.402, 5.485, 7.715], [8.016, 3.619, 11.779], [0.429, 5.288, 8.287], [10.451, 1.091, 16.195], [3.124, 0.401, 6.974], [3.268, 7.054, 7.711], [5.346, 9.122, 14.105], [1.73, 4.644, 10.958], [7.418, 9.615, 10.157], [9.973, 4.476, 5.996], [3.82, 6.724, 11.018], [3.96, 8.275, 10.584], [5.882, 6.712, 7.54], [6.672, 4.711, 16.714], [9.498, 8.814, 11.676], [5.47, 1.894, 12.164], [1.796, 0.036, 7.843], [5.55, 1.588, 6.423], [4.544, 6.226, 8.298], [1.704, 8.883, 11.47], [3.195, 3.532, 8.39], [9.053, 7.234, 9.637], [9.542, 3.366, 11.331], [3.153, 1.093, 13.299], [10.266, 2.86, 12.715], [1.057, 1.199, 8.738], [6.973, 10.341, 8.749], [4.412, 6.795, 5.413], [4.245, 4.676, 7.916], [9.366, 8.758, 5.561], [4.045, 2.17, 8.499], [2.283, 6.161, 10.86], [7.913, 9.271, 6.142], [8.308, 4.665, 6.318], [7.144, 5.593, 5.514], [2.264, 9.379, 8.889], [2.194, 3.953, 12.372], [2.872, 6.86, 6.134], [5.365, 10.351, 8.391], [4.783, 6.098, 9.875], [7.734, 9.245, 7.79], [3.541, 0.32, 10.843], [6.051, 6.814, 5.928], [9.597, 2.221, 10.159], [7.751, 3.126, 6.292], [0.39, 9.523, 12.155], [0.46, 9.458, 13.757], [4.003, 9.193, 15.085], [8.959, 8.047, 15.734], [1.903, 3.441, 7.378], [7.416, 3.328, 16.656], [0.908, 4.65, 6.855], [0.083, 4.56, 10.864], [4.348, 0.752, 12.197], [0.64, 10.018, 6.872], [0.274, 8.526, 6.381], [4.538, 0.976, 7.541], [10.48, 0.888, 9.931], [1.712, 7.989, 5.743], [0.235, 1.785, 14.751], [6.69, 9.751, 14.858], [2.033, 5.561, 21.454], [10.128, 2.133, 19.179], [10.006, 2.066, 21.248], [5.93, 0.28, 19.655], [2.034, 9.062, 21.457], [3.601, 2.63, 19.657], [5.025, 5.543, 19.015], [5.296, 7.905, 17.06], [8.841, 5.477, 19.203], [10.238, 5.647, 17.789], [3.5, 9.06, 22.855], [6.164, 0.318, 21.753], [7.279, 2.069, 21.455], [4.751, 5.567, 21.27], [6.164, 7.316, 21.753], [5.719, 7.304, 19.718], [4.794, 0.314, 23.227], [3.27, 4.49, 19.365], [7.61, 3.818, 23.271], [8.737, 9.181, 19.215], [5.581, 3.572, 19.63], [8.676, 0.74, 19.169], [7.276, 9.067, 21.458], [1.011, 0.439, 19.63], [3.499, 2.06, 22.855], [8.756, 2.066, 22.835], [10.048, 7.316, 23.202], [7.608, 0.319, 23.27], [10.005, 5.565, 21.248], [3.498, 5.561, 22.852], [4.751, 9.066, 21.272], [8.524, 7.293, 19.778], [1.698, 5.575, 18.682], [2.351, 7.31, 23.271], [8.885, 0.641, 16.108], [2.352, 3.811, 23.27], [4.795, 7.312, 23.228], [0.92, 0.311, 21.736], [1.94, 4.895, 16.772], [1.566, 9.187, 18.635], [0.919, 3.811, 21.733], [9.837, 4.268, 15.126], [2.351, 0.31, 23.276], [0.298, 8.533, 15.518], [8.756, 5.565, 22.835], [1.79, 2.499, 13.548], [8.61, 3.465, 19.317], [10.05, 3.812, 23.204], [7.244, 9.03, 17.908], [10.047, 0.316, 23.203], [4.795, 3.814, 23.229], [3.624, 1.945, 17.96], [4.752, 2.068, 21.272], [1.811, 8.105, 16.918], [3.481, 6.548, 18.14], [3.551, 7.491, 16.261], [1.29, 7.371, 19.609], [2.034, 2.06, 21.457], [7.095, 7.936, 16.011], [0.919, 7.312, 21.733], [8.755, 9.065, 22.835], [5.333, 9.055, 18.837], [7.278, 5.566, 21.456], [0.168, 2.207, 17.324], [5.88, 1.108, 16.439], [7.609, 7.315, 23.27], [6.164, 3.816, 21.754], [10.004, 9.066, 21.248], [0.817, 6.724, 15.074], [0.904, 3.79, 19.647], [3.522, 9.629, 18.205], [10.182, 9.007, 17.996], [7.291, 0.922, 15.365], [3.667, 0.852, 16.08], [2.947, 2.942, 15.174], [9.347, 2.901, 14.238], [3.481, 4.389, 16.006], [5.216, 5.888, 13.823], [5.011, 4.501, 17.031], [3.909, 5.872, 15.118], [5.904, 4.334, 13.668], [6.948, 5.94, 15.732], [1.133, -0.032, 16.375], [6.668, 3.045, 12.812], [0.3, 5.341, 16.007], [4.353, 6.434, 12.46], [7.016, 5.445, 18.224], [5.058, 9.872, 12.746], [6.896, 1.999, 18.415], [7.722, 2.117, 14.074], [5.861, 7.581, 14.223]]}, "run_times": ["melt and quench of 2 cells with the learned potential PET-MAD, 64 runs (164 atoms): 3,118 to 6,490 s each on 4 vCPUs (AMD EPYC).", "r²SCAN relaxation in VASP, 128 runs (164 atoms): 824 to 10,440 s each on 16 vCPUs (AMD EPYC, Intel Xeon).", "HSE06 single point in VASP, 4 runs (164 atoms): 1,146 to 2,116 s each on 16 vCPUs (AMD EPYC)."]}